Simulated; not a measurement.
{"formula": "Ca2BiPdO6", "space_group": "P2_1/c", "property": "plasma frequency and Fermi velocity", "method": {"name": "r²SCAN", "program": "The DFT code and BoltzTraP2 26.3.1", "known_error": "In our tests on 28 metals, its plasma frequencies missed the measured ones by 13% in the median and were mostly too high, most of all in the magnets Fe and FeSn, at 1.7 and 2.6 times the measured."}, "notes": ["BoltzTraP2 interpolated the bands from 226 irreducible k-points. The sums over the Fermi surface are at 300 K, without spin–orbit coupling. The plasma frequency is Drude's, unscreened. All electrons are taken to have one mean free path λ, which isn't calculated. Correlations that make electrons heavier are left out."], "structure": {"cell": {"a": 5.558, "b": 5.783, "c": 9.622, "beta": 124.31}, "sites": [["Ca", "4e", 0.2711, 0.0615, 0.7523], ["Bi", "2a", 0, 0, 0], ["Pd", "2d", 0.5, 0, 0.5], ["O", "4e", 0.1456, 0.0463, 0.2595], ["O", "4e", 0.263, 0.6939, 0.0594], ["O", "4e", 0.371, 0.2052, 0.0576]], "relaxed_in": "r²SCAN", "starting_structure": "a calculated one from the Alexandria database"}, "values": {"plasma_frequency_eV": 2.16, "rms_fermi_velocity_1e5_m_per_s": 3.17, "resistivity_times_mean_free_path_1e-16_ohm_m2": 34.1, "lowest_plasma_frequency_eV": 1.94, "highest_plasma_frequency_eV": 2.27, "resistivity_times_mean_free_path_along_best_axis_1e-16_ohm_m2": 30.8, "resistivity_times_mean_free_path_along_worst_axis_1e-16_ohm_m2": 42.4}, "ground_state": {"method": "r²SCAN", "program": "dft", "energy_above_hull_meV_per_atom": 45, "magnetic_order": "none"}, "notes_on_the_results": {"notes": ["The plasma frequency is 2.27 eV along b, 2.25 at 13° from a and 1.94 at 13° from the normal to the ab plane, with a root mean square of 2.16. On their own k-mesh, these sums have 0.23 states per eV and atom at the Fermi level.", "The resistivity times λ is 30.8 × 10⁻¹⁶ Ω m² along b, 31.3 at 11° from a and 42.4 at 11° from the normal to the ab plane, with a harmonic mean of 34.1."]}, "run_times": {"this_property": ["r²SCAN single point with band energies, 3 runs (20 atoms, 200 k-points): from 19 s (bands at 88 k-points) to 26 s (bands at 320 k-points) on 16 vCPUs (AMD EPYC), summing to 67 s.", "BoltzTraP2, band interpolation and Boltzmann transport, 2 runs (20 atoms, 2 bands): 2 s (88 irreducible k-points) and 2 s (226 irreducible k-points) on 4 vCPUs (Intel Xeon).", "Together these used 18 vCPU-minutes."]}}